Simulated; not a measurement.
{"title": "The resistivity that dilute O adds to RhSi (B20)", "method": "Plane-wave PAW DFT in our DFT code, at 570 eV with a Fermi–Dirac smearing of 0.1 eV. In a small cell of 64 sites, r²SCAN relaxed each defect from one or more shaken starts with no symmetry, and the lowest end was searched for lower electronic and magnetic states in each functional but LAK, which is run without spin, and only where r²SCAN finds no moment. A moment that gains under 0.01 eV is dropped. That form, and up to two within 0.2 eV of it, were then relaxed with their symmetry held in a large cell of 216 sites at the crystal's own lattice, which chose between them. The resistivity is that of a lone defect in the infinite metal, to all orders in the large cell's self-consistent potential (on 3×3×3 k-points), and is averaged over its equivalent sites and orientations. One at.% is one defect for each 100 of the crystal's atoms. PBEsol, RPBE and LAK take the same structure, scaled to their own volume of the crystal. It's the cold, dilute limit, with no phonons, clusters or Kondo effect, and with no spin–orbit coupling unless that is named.", "our tests": "In our r²SCAN tests on about ten symmetric defects in six good metals, a denser mesh or a smearing of 0.04 eV changed the resistivity by at most 2%, and a cell of half the size by at most 4% (or 5% for one very weak scatterer). On 28 impurities' places, about twice as many fresh starts of the same kinds found nothing lower by more than about 0.01 eV, but other kinds of start often did. The functionals' spread is no bound on the error. Every guest between the sites also had a separate search, which began with it in a host atom's place. That found a lower form for about one in twelve, all in compounds, and their records give that form or tell of it. About half of all the guests between the sites also had a wider search in VASP, which led to a form lower than ours for about 4% of them, so some of the rest probably have one too. Where H, B, C, N, O, F, P, S, Cl or Ar stands for a host atom, it was also searched from farther off that site. That found a lower form or pair at about one site in five, as their records say. Other guests had that search only in a few roomy hosts. About 600 of the searched sites also had a wider search in VASP, which led to a still lower form or pair at about 4% of them, so some of the rest probably have one too.", "lab check": "This method passed its lab check on elemental metals. The main method differed from the measured residual resistivities of 67 solutes and vacancies, in 12 elemental metals, by 30% on average, where our limit for passing is 35%. The 6 vacancies were off by a factor of 1.6 on average (5 too high), and the 12 solutes in cobalt by a factor of 1.6 on average (11 too low). The worst was a magnetic solute, too low by a factor of 4.9 in r²SCAN, but within a quarter in three other functionals. The main method differed from 6 less certain values, among them Ru's only two, by a factor of 2.3 on average. We found no measurement for Rh, Ir or a compound.", "host": {"formula": "RhSi", "structure": "B20", "space group": "P2_13 (198)", "a, b and c in r²SCAN, Å": [4.683, 4.683, 4.683]}, "defects": [{"defect": "O between the sites", "the added resistivity in the dilute limit, in µΩ·cm per at.%, as a mean over directions": {"r²SCAN": 572.0, "PBEsol": 567.0, "RPBE": 518.0, "LAK": 568.0}, "the methods' range, as % of their mean": 10, "that resistivity from the small cell, in r²SCAN": {"relaxed": 509.0}, "the relaxed defect, in r²SCAN": {"nearest atoms' distances from it, Å (and those of their sites in the perfect crystal)": ["1 Si at 1.72 (1.44)", "1 Si at 1.74 (1.64)", "1 Rh at 2.04 (1.65)"], "largest move of a host atom, Å": 0.39, "swelling of the crystal at a fixed number of sites, Å³, from the stress": 13.6, "Bader charge, e": -1.59, "host atoms' median Bader charges, e": {"Si": 0.81, "Rh": -0.81}}, "search": {"starts": 7, "of which ended in this form": 5, "next lowest ends, in r²SCAN": [{"eV higher, in the small cell": 0.37, "nearest atoms": {"Si": 3, "Rh": 1}, "shortest distance, Å": 1.81}, {"eV higher, in the small cell": 1.75, "nearest atoms": {"Si": 1}, "shortest distance, Å": 1.61}]}, "doubts": ["Some of these results are doubtful; see the notes after them."], "notes_on_the_results": {"doubts": ["Defects add very much in this crystal, as they do in semimetals. The value is only the slope at vanishing concentration, with the pure, cold crystal's Fermi level. A whole at.% would shift and blur the bands, and may add far less, as it may at room temperature."]}}, {"defect": "O bound to a vacancy on the Si site", "the added resistivity in the dilute limit, in µΩ·cm per at.%, as a mean over directions": {"r²SCAN": 530.0, "PBEsol": 534.0, "RPBE": 486.0, "LAK": 523.0}, "the methods' range, as % of their mean": 9, "that resistivity from the small cell, in r²SCAN": {"relaxed": 541.0, "with the host's atoms left on their sites": 537.0}, "the relaxed defect, in r²SCAN": {"nearest atoms' distances from it, Å (and those of their sites in the perfect crystal)": ["1 Si at 1.66 (1.50)"], "largest move of a host atom, Å": 0.24, "distance from the site's middle, Å": 1.42, "swelling of the crystal at a fixed number of sites, Å³, from the stress": 5.2, "Bader charge, e": -1.34, "host atoms' median Bader charges, e": {"Si": 0.81, "Rh": -0.8}}, "search": {"starts": 7, "of which ended in this form": 5, "next lowest ends, in r²SCAN": [{"eV higher, in the small cell": 1.07, "nearest atoms": {"Rh": 3}, "shortest distance, Å": 2.15}]}, "doubts": ["Some of these results are doubtful; see the notes after them."], "notes_on_the_results": {"doubts": ["Defects add very much in this crystal, as they do in semimetals. The value is only the slope at vanishing concentration, with the pure, cold crystal's Fermi level. A whole at.% would shift and blur the bands, and may add far less, as it may at room temperature."]}}, {"defect": "O bound to a vacancy on the Rh site", "the added resistivity in the dilute limit, in µΩ·cm per at.%, as a mean over directions": {"r²SCAN": 388.0, "PBEsol": 392.0, "RPBE": 370.0, "LAK": 385.0}, "the methods' range, as % of their mean": 6, "that resistivity from the small cell, in r²SCAN": {"relaxed": 400.0, "with the host's atoms left on their sites": 354.0}, "the relaxed defect, in r²SCAN": {"nearest atoms' distances from it, Å (and those of their sites in the perfect crystal)": ["3 Si at 1.82 (1.86)"], "largest move of a host atom, Å": 0.13, "distance from the site's middle, Å": 1.09, "swelling of the crystal at a fixed number of sites, Å³, from the stress": 0.1, "Bader charge, e": -1.74, "host atoms' median Bader charges, e": {"Si": 0.81, "Rh": -0.81}}, "search": {"starts": 8, "of which ended in this form": 2, "next lowest ends, in r²SCAN": [{"eV higher, in the large cell": 0.17, "nearest atoms": {"Si": 2}, "shortest distance, Å": 1.72}, {"eV higher, in the small cell": 0.34, "nearest atoms": {"Si": 2}, "shortest distance, Å": 1.68}, {"eV higher, in the small cell": 0.35, "nearest atoms": {"Si": 2, "Rh": 1}, "shortest distance, Å": 1.69}]}, "doubts": ["Some of these results are doubtful; see the notes after them."], "notes_on_the_results": {"doubts": ["Defects add very much in this crystal, as they do in semimetals. The value is only the slope at vanishing concentration, with the pure, cold crystal's Fermi level. A whole at.% would shift and blur the bands, and may add far less, as it may at room temperature."]}}], "where it sits": {"about": "Each place's energy over the lowest one's, in eV, with any host atom that it replaces returned to the crystal. Vibrations are left out, and this doesn't say how much dissolves. The energies depend on the host's chemical potentials, and are given at the two outer bounds, where one of its own point defects costs nothing. A compound that forms a second phase first can stop an eV or more short of either. A functional is left out if those defects lack it, or if in it they would form by themselves. A place that is lowest at both bounds is lowest at any composition, and otherwise these don't settle it.", "at the bound that is rich in Rh": {"between the sites": {"r²SCAN": 1.23, "PBEsol": 1.06, "RPBE": 1.15}, "bound to a vacancy on the Si site": {"r²SCAN": 0.0, "PBEsol": 0.0, "RPBE": 0.0}, "bound to a vacancy on the Rh site": {"r²SCAN": 1.65, "PBEsol": 1.39, "RPBE": 1.42}}, "at the bound that is rich in Si": {"between the sites": {"r²SCAN": 1.77, "PBEsol": 1.99, "RPBE": 1.71}, "bound to a vacancy on the Si site": {"r²SCAN": 2.72, "PBEsol": 3.25, "RPBE": 2.55}, "bound to a vacancy on the Rh site": {"r²SCAN": 0.0, "PBEsol": 0.0, "RPBE": 0.0}}, "halfway between those": {"between the sites": {"r²SCAN": 0.67, "PBEsol": 0.83, "RPBE": 0.72}, "bound to a vacancy on the Si site": {"r²SCAN": 0.53, "PBEsol": 0.93, "RPBE": 0.56}, "bound to a vacancy on the Rh site": {"r²SCAN": 0.0, "PBEsol": 0.0, "RPBE": 0.0}}}, "series": ["The resistivity of O between the sites in conductors for wiring (those whose own defects typically add over 60 µΩ·cm per at.%)", "The resistivity of foreign atoms between the sites of RhSi (B20)", "The resistivity of O in place of an atom in conductors for wiring (those whose own defects typically add over 60 µΩ·cm per at.%)", "The resistivity of foreign atoms on the Si site of RhSi (B20)", "The resistivity of foreign atoms on the Rh site of RhSi (B20)"], "structures, in r²SCAN": {"crystal": {"primitive vectors, Å": [[4.6832, 0.0, 0.0], [0.0, 4.6832, 0.0], [0.0, 0.0, 4.6832]], "atoms, Å": ["Si 0.7399 1.6017 3.0815", "Si 1.6017 3.0815 0.7399", "Si 3.0815 0.7399 1.6017", "Si 3.9433 3.9433 3.9433", "Rh 3.9685 3.0563 1.6269", "Rh 3.0563 1.6269 3.9685", "Rh 1.6269 3.9685 3.0563", "Rh 0.7147 0.7147 0.7147"], "supercell, in primitive vectors": [[3, 0, 0], [0, 3, 0], [0, 0, 3]]}, "O between the sites": {"place in the crystal, Å": [-0.803, 1.473, 2.547], "nearest atoms, from there": ["O 0 0 0", "Si -0.751 -0.975 -1.195", "Si 1.695 0.054 0.375", "Rh -1.066 0.24 1.721", "Rh -0.001 1.893 -1.091", "Rh 1.65 -0.857 -1.998", "Si 0.041 -2.308 1.472", "Si 0.009 2.511 1.439", "Rh -2.232 -2.204 0.552", "Si -3.168 0.121 0.568", "Rh 1.475 -0.772 2.812", "Rh 0.109 -3.145 -0.912", "Rh 2.435 -2.218 0.521", "Si -2.289 1.654 -1.814", "Rh -0.788 0.184 -3.271", "Si 2.372 1.595 -1.821", "Rh 2.338 2.409 0.52", "Rh -2.271 2.531 0.524", "Rh -3.09 -0.727 -1.785", "Si -0.791 -0.749 3.829", "Si 0.123 -2.242 -3.347", "Si 2.368 1.585 2.869", "Si 3.915 -0.759 -0.979", "Rh 3.878 0.139 1.412", "Si -2.35 1.673 2.962", "Rh 0.134 1.62 3.839", "Si 0.064 2.568 -3.356"]}, "O bound to a vacancy on the Si site": {"place in the crystal, Å": [0.74, 1.602, 3.081], "nearest atoms, from there": ["O -0.67 -1.116 0.565", "Rh 0.981 -2.299 -0.063", "Rh -1.487 1.462 -1.49", "Rh 0.898 2.407 -0.044", "Rh 2.409 0.022 0.93", "Rh -0.084 -0.93 -2.463", "Rh 0.111 -0.845 2.509", "Rh -2.524 0.13 0.929", "Si 0.803 1.411 -2.263", "Si 2.269 -0.781 -1.436", "Si -1.44 2.301 0.81", "Si 0.859 1.464 2.279", "Si -2.353 -0.804 -1.507", "Si -1.657 -2.418 0.879", "Rh -1.45 1.446 3.233", "Rh 3.233 1.464 -1.444", "Rh -1.471 -3.27 -1.443", "Si 3.198 2.338 0.865", "Si 0.859 -3.197 -2.343", "Si -2.359 -0.838 3.206", "Si 3.229 -2.334 0.862", "Si 0.888 -3.21 2.379", "Si 2.4 -0.838 3.254", "Rh 2.305 0.035 -3.782", "Rh -0.025 3.795 2.318", "Rh -3.817 -2.301 -0.051", "Rh -0.035 3.789 -2.373"]}, "O bound to a vacancy on the Rh site": {"place in the crystal, Å": [3.969, 3.056, 1.627], "nearest atoms, from there": ["O -0.627 0.627 -0.627", "Si 1.381 -1.381 1.381", "Si -0.823 -2.329 0.019", "Si 0.019 0.823 2.329", "Si 2.329 -0.019 -0.823", "Si -2.348 0.084 -0.874", "Si -0.084 0.874 -2.348", "Si -0.874 2.348 -0.084", "Rh -0.893 -1.397 2.3", "Rh 2.3 0.893 1.397", "Rh 1.397 -2.3 -0.893", "Rh -2.419 0.91 1.516", "Rh -0.91 -1.516 -2.419", "Rh 1.516 2.419 -0.91", "Si -3.199 -1.429 1.451", "Si 1.429 -1.451 -3.199", "Si 1.451 3.199 1.429", "Rh -3.176 -2.287 -0.877", "Rh -0.877 3.176 2.287", "Rh 2.287 0.877 -3.176", "Rh -2.342 0.909 -3.261", "Rh -3.261 2.342 -0.909", "Rh -0.909 3.261 -2.342", "Si -0.014 -3.809 2.312", "Si 3.809 -2.312 -0.014", "Si 2.312 0.014 3.809"]}}, "run_times": ["r²SCAN relaxation of the perfect crystal in our DFT code (8 atoms): 20 s on 8 vCPUs (AMD EPYC).", "r²SCAN relaxations from several starts, without symmetry, in our DFT code, 3 runs (64 to 65 atoms): 1,371 to 2,819 s each on 16 vCPUs (AMD EPYC, AMD EPYC 9755, Intel Xeon).", "r²SCAN search for lower electronic states in our DFT code, 3 runs (64 to 65 atoms): 187 to 696 s each on 16 vCPUs (AMD EPYC, AMD EPYC 9R45, Intel Xeon).", "PBEsol stresses of the perfect crystal, for its volume, in our DFT code (8 atoms): 34 s on 8 vCPUs (AMD EPYC).", "PBEsol search for lower electronic states in our DFT code, 3 runs (64 to 65 atoms): 139 to 422 s each on 16 vCPUs (AMD EPYC, AMD EPYC 9755, Intel Xeon 6975P-C).", "RPBE stresses of the perfect crystal, for its volume, in our DFT code (8 atoms): 33 s on 8 vCPUs (AMD EPYC).", "RPBE search for lower electronic states in our DFT code, 3 runs (64 to 65 atoms): 227 to 1,490 s each on 16 vCPUs (Intel Xeon, Intel Xeon 6975P-C).", "r²SCAN relaxation in our DFT code, in which at least one calculation stopped for want of memory, 3 runs: 229 to 1,097 s each on 16 vCPUs (AMD EPYC 9R45, Intel Xeon, Intel Xeon 6975P-C).", "r²SCAN relaxation in our DFT code, 3 runs (216 to 217 atoms): 30 to 36 s each on one H100.", "r²SCAN residual resistivity in our DFT code, 8 runs (64 to 217 atoms): 232 to 1,216 s each on 16 vCPUs (AMD EPYC, AMD EPYC 9R45, Intel Xeon, Intel Xeon 6975P-C).", "PBEsol residual resistivity in our DFT code, in which at least one calculation stopped for want of memory, 2 runs: 386 to 1,366 s each on 16 vCPUs (AMD EPYC, Intel Xeon).", "PBEsol residual resistivity in our DFT code, 2 runs (216 to 217 atoms): 40 to 61 s each on one H100.", "RPBE residual resistivity in our DFT code, in which at least one calculation stopped for want of memory, 2 runs: 488 to 536 s each on 16 vCPUs (AMD EPYC, Intel Xeon).", "RPBE residual resistivity in our DFT code, 2 runs (216 to 217 atoms): 33 to 41 s each on one H100.", "LAK stresses of the perfect crystal, for its volume, in our DFT code (8 atoms): 30 s on 8 vCPUs (AMD EPYC).", "LAK residual resistivity in our DFT code, in which at least one calculation stopped for want of memory, 2 runs: 623 to 683 s each on 16 vCPUs (Intel Xeon, Intel Xeon 6975P-C).", "LAK residual resistivity in our DFT code, 2 runs (216 to 217 atoms): 41 to 44 s each on one H100.", "r²SCAN single point on the perfect supercell in our DFT code, 2 runs (64 to 216 atoms): 19 to 53 s each on 16 vCPUs (AMD EPYC).", "PBEsol single point on the perfect supercell in our DFT code (216 atoms): 47 s on 16 vCPUs (AMD EPYC).", "RPBE single point on the perfect supercell in our DFT code (216 atoms): 34 s on 16 vCPUs (AMD EPYC).", "r²SCAN stresses of the perfect crystal, for its volume, in our DFT code (8 atoms): 42 s on 8 vCPUs (AMD EPYC).", "r²SCAN relaxation in our DFT code (216 atoms): 794 s on 16 vCPUs (AMD EPYC 9755).", "PBEsol residual resistivity in our DFT code (216 atoms): 1,006 s on 16 vCPUs (Intel Xeon).", "RPBE residual resistivity in our DFT code (216 atoms): 572 s on 16 vCPUs (Intel Xeon).", "LAK residual resistivity in our DFT code (216 atoms): 1,031 s on 16 vCPUs (Intel Xeon)."]}